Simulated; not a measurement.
{"formula": "LiBC4O8", "space_group": "Pnma", "property": "band gap", "method": {"name": "HSE06, without phonons or spin–orbit coupling, but for the values that name the coupling", "program": "dft", "known_error": "In our tests on crystals other than halides to which it gave 4 to 6 eV, HSE06 missed 14 measured band gaps by 0.4 eV on average, nearly always too narrow, and 28 edges of absorption by as much, either way."}, "notes": ["HSE06's band edges were sought on its k-mesh, at points where the ground state's bands lie at or near their edges, and where its own levels pointed to a narrower gap. So a place that symmetry doesn't fix is usually taken from those bands, and is only rough.", "Coordinates of k are in the reciprocal axes of the conventional cell."], "structure": {"cell": {"a": 6.428, "b": 7.476, "c": 13.188}, "sites": [["Li", "4c", 0.0213, 0.25, 0.1817], ["B", "4c", 0.0927, 0.25, 0.5414], ["C", "4c", 0.2607, 0.25, 0.0178], ["C", "4c", 0.4117, 0.25, 0.1069], ["C", "8d", 0.1477, 0.6466, 0.1446], ["O", "4c", 0.0732, 0.25, 0.0276], ["O", "4c", 0.1013, 0.25, 0.428], ["O", "4c", 0.3557, 0.25, 0.1948], ["O", "4c", 0.368, 0.25, 0.934], ["O", "8d", 0.0311, 0.5485, 0.1891], ["O", "8d", 0.1985, 0.0949, 0.584]], "relaxed_in": "r²SCAN", "starting_structure": "a measured one from the Crystallography Open Database"}, "values": {"band_gap_eV": 5.27, "gap_type": "indirect, but nearly direct", "valence_top_at": "Γ", "conduction_bottom_at": "near k = (0, 0.43, 0)", "least_direct_gap_eV": 5.3, "least_direct_gap_at": "near k = (0, 0.34, 0)", "band_gap_with_spin_orbit_eV": 5.27}, "ground_state": {"method": "r²SCAN", "program": "dft", "energy_above_hull_meV_per_atom": 115, "band_gap_eV": 3.92, "magnetic_order": "none"}, "notes_on_the_results": {"notes": ["Spin–orbit coupling doesn't change the gap in r²SCAN on this structure, and so is taken not to change HSE06's."]}, "run_times": {"this_property": ["HSE06 single point with band energies (56 atoms, 8 k-points, bands at 6 k-points): 31 s on 16 vCPUs (AMD EPYC).", "r²SCAN+SOC single point with band energies (56 atoms, 18 k-points, with a search for the band edges over many further k-points): 34 s on 16 vCPUs (AMD EPYC).", "Together these used 17 vCPU-minutes.", "Of these, the runs added for a study of the band edges with spin–orbit coupling (methods run: r²SCAN+SOC) used 9.1 vCPU-minutes.", "A calculation may also rest on runs that weren't added for it."]}}